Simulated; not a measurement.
{"formula": "LaY3S6", "space_group": "P2_1/m", "property": "refractive index and optical absorption", "method": {"name": "r²SCAN by independent particles, moved to HSE06's gap, without excitons, local fields, phonons or spin–orbit coupling", "program": "dft", "known_error": "In our tests on 54 crystals with direct gaps over 1.2 eV, it missed the refractive index measured below the gap by 3% on average, while Abbe numbers were about a quarter too high, and absorption near the edge was often only half the measured."}, "notes": ["r²SCAN misplaces the f levels of La, so the transitions from or to them are unreliable.", "The onsets share the error of HSE06's gap. In our tests on 150 semiconductors to which it gave 1 to 4 eV, HSE06 missed the measured gap by 0.3 eV on average, and was up to about 1 eV too narrow in ionic ones.", "The remaining notes are on the crystal's structure and ground state.", "The gap in r²SCAN is typically 20 to 30% too narrow, by our tests."], "caution": "Some of these results are doubtful; see the notes after them.", "values": {"refractive_index_at_long_wavelengths": 2.47, "electronic_permittivity": 6.09, "refractive_index_at_589_nm": 2.63, "refractive_index_at_589_nm_by_polarisation": {"at 3° from a": 2.61, "along b": 2.64, "nearly perpendicular to the ab plane": 2.64}, "birefringence_at_long_wavelengths": 0.023, "birefringence_at_589_nm": 0.029, "abbe_number": null, "onset_of_direct_absorption_at_1_per_μm_eV": 2.62, "onset_above_band_gap_eV": 0.74, "onset_of_direct_absorption_at_10_per_μm_eV": 3.7, "direct_absorption_at_589_nm_per_μm": 0.017, "efficiency_of_an_ideal_solar_cell_0.5_μm_thick_by_direct_absorption_percent": 7.8}, "structure": {"cell": {"a": 11.123, "b": 4.021, "c": 11.392, "beta": 108.74}, "sites": [["La", "2e", 0.0506, 0.25, 0.1949], ["Y", "2e", 0.1614, 0.25, 0.5876], ["Y", "2e", 0.4438, 0.25, 0.333], ["Y", "2e", 0.6795, 0.25, 0.0016], ["S", "2e", 0.1196, 0.25, 0.9628], ["S", "2e", 0.3938, 0.25, 0.5572], ["S", "2e", 0.4776, 0.25, 0.1109], ["S", "2e", 0.7315, 0.25, 0.7709], ["S", "2e", 0.8031, 0.25, 0.2515], ["S", "2e", 0.9179, 0.25, 0.5925]], "relaxed_in": "r²SCAN", "starting_structure": "a calculated one from the Materials Project"}, "ground_state": {"method": "r²SCAN", "program": "dft", "energy_above_hull_meV_per_atom": 0, "magnetic_order": "none"}, "notes_on_the_results": {"notes": ["Every transition is moved up by 0.46 eV, which makes the least direct gap 1.88 eV, as in HSE06. That is also its band gap.", "The transition across r²SCAN's least direct gap, at Γ, is forbidden or nearly so: its Kane energy 2|p|²/m is under 0.01 eV. The first transition at that point whose mean Kane energy is 1 eV or more lies 1.69 eV higher.", "Direct absorption that is under 1 per μm, but can still matter in a thick piece, begins at the least direct gap of 1.88 eV.", "Some polarisation reaches 1 per μm at 2.50 eV, and at 2.73 eV all of them do, a spread of 0.23 eV.", "Up to 9 eV, the mean ε₂, smoothed, has a peak of 9.2 at 7.0 eV.", "Light of 589 nm lies above the direct gap, so the index there is the real part of a complex one, which we haven't tested and which can change fast with the wavelength. The mean index rises by 0.1605 from 656 to 486 nm, for an Abbe number of 10.2, which doesn't count, since the crystal absorbs at or near those wavelengths.", "Sunlight (AM1.5G) offers 17.5 mA/cm² above the band gap of 1.88 eV, of which a film 500 nm thick on a mirror, with no reflection at its front, absorbs 5.5. With only the radiative loss of a perfect absorber with that gap, a film's efficiency would be 7.8%."]}, "run_times": {"this_property": ["HSE06 single point (20 atoms, 36 k-points): 30 min on 32 vCPUs (Intel Xeon).", "r²SCAN single point with independent-particle optics, 2 runs (20 atoms, 40 k-points): 34 s (1 k-point for the optics, 84 empty bands) and 10 min (143 empty bands) on 4 vCPUs (AMD EPYC).", "Together these used 17 vCPU-hours."]}}